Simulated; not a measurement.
{"material": "amorphous Al₅₆Ta₂₅Sr₁₉ oxide", "family": "amorphous high-κ oxides", "design": {"base": "Al", "second": "Ta", "second_percent": 25, "third": "Sr", "third_percent": 19, "fourth": null, "fourth_percent": 0, "nitrogen": 0}, "nominal_atomic_percent": {"Al": 21.09, "O": 62.34, "Sr": 7.16, "Ta": 9.42}, "method": "One cell of this glass, which learned potentials quenched from the melt and DFT then relaxed. One cell's values scatter about the glass's. Springs kept the hot anions from pairing. So fast a quench leaves more disorder than a real glass has, and the composition may really crystallise or unmix. VASP then calculated the cells in r²SCAN+rVV10 at one k-point, without spin. A cell counts as relaxed if no force is over 0.15 eV/Å. A learned potential proposes how the ions follow a strain or a field, and directions in which it slides are pinned. That can leave one cell's modulus a fifth too high. The moduli are Voigt's averages, an upper bound. Neighbours are counted within 1.32 times the cation's usual distance to its three nearest anions, and their means are over the cations. The mean bond length averages each kind of bond's median. The formation energy is from the elements' crystals and molecules, whose runs had their own cutoff and k-meshes, with no correction. The electrons' responses are plain r²SCAN's. The spectrum is of independent electrons on a finer mesh, with the empty bands raised by HSE06's shift. Tauc's line is fitted where α is 30,000 to 200,000 per cm, and no gap is given where it ends well below the cells' lowest transitions. The index is at 633 nm, from ε∞ in a finite field, with that spectrum's dispersion.", "check_against_measurements": {"summary": "Against measurements on dense films and bulk glasses of oxides and oxynitrides, this method's mean error, and its root-mean-square error in a change, were: density 1% low and 5% (45 cases); Young's modulus 18% low and 21% (29 cases); index 1% high and 3% (34 cases); dielectric constant κ 3% low and 37% (76 cases); Tauc gap 13% low and 23% (31 cases, and 1 with no value). Over amorphous materials of all sorts, they were 1% high and 2% for 50 bond lengths, and 1% high and 13% for 53 coordination numbers. No formation energy or thermal conductivity was compared.", "properties": {"density": {"bar": "met", "least_change_taken_as_resolved": "12%"}, "Young's modulus": {"bar": "missed, with an error in a change of 21% (23% among films), against a bar of 11% and 64% for predicting no change", "least_change_taken_as_resolved": "26%"}, "refractive index": {"bar": "missed, with an error in a change of 4.1% among films, against a bar of 3.5% and 19% for predicting no change", "least_change_taken_as_resolved": "7%"}, "dielectric constant κ": {"bar": "missed, with an error in a change of 37% (45% among films), against a bar of 15% and 90% for predicting no change", "least_change_taken_as_resolved": "57%"}, "Tauc gap": {"bar": "missed, with an error in a change of 23%, against a bar of 9% and 39% for predicting no change", "least_change_taken_as_resolved": "26%"}, "mean bond length": {"bar": "missed, with an error in a change of 2.7% among films, against a bar of 2% and 22% for predicting no change", "least_change_taken_as_resolved": "4%"}, "mean coordination number": {"bar": "missed, with an error in a change of 13% (15% among films), against a bar of 10% and 69% for predicting no change", "least_change_taken_as_resolved": "17%"}}}, "atoms_in_the_cell": {"Al": 21, "O": 61, "Sr": 7, "Ta": 9}, "density_g_per_cm3": 4.917, "youngs_modulus_gpa": 99.519, "mean_coordination": 5.162, "mean_bond_length_angstrom": 2.03, "formation_energy_ev_per_atom": -3.215, "static_dielectric_constant": 10.023, "refractive_index": 1.79, "tauc_gap_ev": 5.395, "bulk_modulus_gpa": 84.734, "shear_modulus_gpa": 38.152, "electronic_dielectric_constant": 3.126, "hse06_gap_between_levels_at_gamma_ev": 5.381, "failures": [], "structure_from_the_learned_potential": {"cubic_cell_side_angstrom": 10.898, "positions_angstrom": {"Al": [[10.792, 1.741, 6.574], [10.71, 7.479, 2.357], [6.998, 7.813, 8.337], [0.582, 8.792, 10.663], [5.081, 10.892, 0.674], [0.641, 5.632, 9.288], [0.773, 2.348, 2.848], [2.175, 0.423, 0.763], [9.536, 3.033, 9.018], [2.925, 8.622, 1.707], [8.047, 9.797, 0.103], [7.302, 4.845, 5.722], [9.535, 8.273, 9.039], [7.604, 6.997, 1.978], [2.129, 7.653, 4.497], [7.241, 1.084, 1.812], [1.023, 2.979, 10.632], [5.586, 2.176, 6.338], [8.577, 5.292, 8.065], [5.91, 4.075, 1.59], [1.985, 10.822, 3.854]], "O": [[2.404, 9.121, 7.832], [9.068, 10.163, 5.217], [7.084, 8.306, 0.741], [0.257, 7.379, 9.518], [3.085, 4.356, 5.598], [4.345, 4.438, 8.333], [2.256, 10.262, 2.173], [8.228, 4.692, 4.042], [7.795, 9.255, 9.082], [6.833, 5.036, 7.591], [8.047, 3.949, 9.41], [3.924, 7.697, 5.364], [1.42, 9.345, 4.732], [3.076, 7.517, 3.016], [3.63, 10.605, 4.522], [3.72, 0.884, 0.126], [7.809, 1.006, 3.638], [5.876, 5.753, 5.239], [5.631, 7.149, 9.192], [0.634, 6.74, 3.704], [6.0, 0.486, 6.014], [1.098, 2.988, 6.705], [6.044, 9.404, 4.191], [1.597, 3.95, 3.259], [7.249, 2.897, 2.031], [1.1, 7.991, 1.236], [4.811, 2.24, 4.617], [9.95, 2.908, 2.698], [1.887, 5.28, 8.107], [8.902, 5.516, 6.328], [5.58, 3.661, 10.789], [3.868, 2.144, 7.059], [1.281, 7.321, 6.123], [9.838, 2.408, 5.226], [7.063, 3.058, 5.61], [9.872, 8.852, 3.063], [5.541, 0.726, 2.331], [8.465, 6.894, 8.746], [4.997, 9.67, 9.859], [2.082, 2.611, 9.238], [8.605, 10.732, 1.648], [9.577, 1.796, 7.834], [6.182, 2.22, 8.115], [10.21, 4.686, 8.559], [9.326, 6.649, 1.693], [6.693, 5.624, 1.404], [4.378, 4.111, 2.594], [1.545, 10.218, 10.437], [6.795, 0.302, 0.181], [10.24, 2.595, 10.496], [1.41, 1.994, 1.173], [10.153, 8.889, 7.485], [6.715, 8.071, 6.607], [0.203, 0.583, 3.399], [3.541, 7.389, 0.278], [0.774, 0.228, 6.588], [9.745, 9.207, 10.57], [4.599, 9.322, 1.429], [2.253, 1.731, 3.826], [7.226, 7.351, 3.647], [0.998, 4.757, 10.797]], "Sr": [[9.185, 7.697, 5.206], [3.314, 0.282, 8.69], [7.972, 0.049, 7.276], [0.374, 4.95, 5.434], [2.483, 5.596, 1.652], [3.587, 6.866, 7.622], [9.058, 4.372, 0.925]], "Ta": [[5.775, 7.607, 4.979], [3.359, 3.355, 4.054], [6.035, 3.835, 8.977], [8.491, 2.872, 3.997], [9.433, 10.599, 3.467], [5.329, 0.194, 4.226], [0.99, 9.217, 6.703], [2.676, 3.501, 7.654], [5.231, 8.138, 10.811]]}}, "structure_relaxed_by_dft": {"cubic_cell_side_angstrom": 10.852, "positions_angstrom": {"Al": [[10.743, 1.719, 6.524], [10.665, 7.447, 2.346], [6.969, 7.773, 8.31], [0.596, 8.758, 10.618], [5.077, 10.826, 0.631], [0.625, 5.609, 9.255], [0.763, 2.332, 2.846], [2.185, 0.426, 0.762], [9.503, 2.999, 8.967], [2.92, 8.577, 1.705], [8.03, 9.773, 0.098], [7.269, 4.84, 5.682], [9.49, 8.241, 9.016], [7.583, 6.989, 1.984], [2.129, 7.611, 4.49], [7.205, 1.1, 1.788], [1.017, 2.953, 10.595], [5.559, 2.162, 6.298], [8.535, 5.259, 8.03], [5.862, 4.096, 1.585], [1.977, 10.773, 3.851]], "O": [[2.409, 9.073, 7.813], [9.025, 10.135, 5.207], [7.09, 8.299, 0.771], [0.256, 7.348, 9.484], [3.054, 4.365, 5.594], [4.327, 4.424, 8.285], [2.268, 10.22, 2.17], [8.188, 4.696, 4.009], [7.765, 9.206, 9.062], [6.797, 5.008, 7.545], [8.015, 3.918, 9.363], [3.891, 7.679, 5.364], [1.411, 9.293, 4.712], [3.09, 7.468, 3.015], [3.617, 10.561, 4.516], [3.72, 0.885, 0.111], [7.734, 1.001, 3.625], [5.823, 5.719, 5.199], [5.621, 7.086, 9.169], [0.638, 6.708, 3.688], [5.974, 0.474, 5.981], [1.067, 2.981, 6.683], [6.003, 9.349, 4.127], [1.571, 3.939, 3.253], [7.207, 2.922, 2.033], [1.109, 7.957, 1.239], [4.796, 2.241, 4.582], [9.897, 2.875, 2.663], [1.88, 5.261, 8.095], [8.863, 5.506, 6.297], [5.555, 3.647, 10.752], [3.847, 2.138, 7.007], [1.258, 7.284, 6.112], [9.791, 2.372, 5.179], [7.038, 3.049, 5.579], [9.824, 8.819, 3.044], [5.51, 0.73, 2.285], [8.433, 6.854, 8.727], [5.01, 9.604, 9.838], [2.072, 2.592, 9.208], [8.576, 10.717, 1.637], [9.529, 1.766, 7.783], [6.151, 2.189, 8.074], [10.169, 4.651, 8.511], [9.289, 6.609, 1.676], [6.592, 5.677, 1.382], [4.345, 4.108, 2.573], [1.557, 10.178, 10.392], [6.787, 0.326, 0.151], [10.194, 2.555, 10.448], [1.417, 1.986, 1.18], [10.095, 8.86, 7.462], [6.685, 8.037, 6.584], [0.22, 0.573, 3.384], [3.524, 7.334, 0.278], [0.802, 0.231, 6.542], [9.721, 9.183, 10.537], [4.594, 9.268, 1.429], [2.243, 1.73, 3.841], [7.235, 7.316, 3.66], [0.958, 4.729, 10.765]], "Sr": [[9.171, 7.681, 5.199], [3.335, 0.271, 8.64], [7.921, 0.043, 7.266], [0.356, 4.937, 5.416], [2.461, 5.568, 1.639], [3.572, 6.841, 7.619], [9.024, 4.351, 0.895]], "Ta": [[5.74, 7.58, 4.957], [3.33, 3.36, 4.045], [6.009, 3.811, 8.935], [8.432, 2.871, 3.962], [9.391, 10.569, 3.452], [5.312, 0.203, 4.183], [0.986, 9.172, 6.685], [2.654, 3.491, 7.619], [5.236, 8.056, 10.805]]}}, "run_times": ["melt and quench on the learned potential PET-MAD-S 1.6 (with VASP's single points, to correct its pressure), 6 runs (98 to 99 atoms): 6,268 to 6,761 s each on 4 vCPUs (AMD EPYC).", "r²SCAN+rVV10 relaxation in VASP, 6 runs (98 to 99 atoms): 296 to 412 s each on 16 vCPUs (AMD EPYC, Intel Xeon).", "r²SCAN response to a field in VASP, 4 runs (98 to 99 atoms): 676 to 2,237 s each on 16 vCPUs (AMD EPYC, Intel Xeon).", "r²SCAN+rVV10 force constants in VASP, 4 runs (98 to 99 atoms): 638 to 703 s each on 16 vCPUs (AMD EPYC, Intel Xeon).", "r²SCAN+rVV10 elastic constants in VASP, 5 runs (98 to 99 atoms): 806 to 1,832 s each on 16 vCPUs (AMD EPYC, Intel Xeon).", "HSE06 levels in VASP, 4 runs (98 to 99 atoms): 143 to 270 s each on 16 vCPUs (AMD EPYC, Intel Xeon).", "r²SCAN optical spectrum in VASP, 4 runs (98 to 99 atoms): 447 to 974 s each on 16 vCPUs (AMD EPYC, Intel Xeon).", "r²SCAN+rVV10 elastic constants in VASP, with no result: 1,029 s on 16 vCPUs (Intel Xeon)."]}